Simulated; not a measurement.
{"series": "XPS lines: H beside C on the O site of amorphous InGaZnO₄ in a stack of amorphous Al₂O₃ on amorphous InGaZnO₄, by its depth at interface 1, amorphous InGaZnO₄ under amorphous Al₂O₃", "what_changes": "its depth, and with it the local bonds and strain, which differ from site to site. The atom with the hole differs too, as each member says", "about": "These values are gathered from the members' own records, and the series may have further members that aren't given here. A pair of members is compared in the methods that have both. The methods disagree on it if two put it in opposite orders, each by more than any stated margin, and it's otherwise too close to tell if one is within that margin. Signs are counted likewise. A percentage is null where the mean size is within the margin. Agreement between methods doesn't show that they're right.", "quantities": [{"quantity": "the change that the defect makes in an atom's O 1s binding energy, in eV, with the defect in charge +7", "methods_and_checks": ["XPS binding energies by ΔSCF in VASP 6.6.1, with plane waves to 420 eV and PAW potentials, in the screened hybrid HSE06, the meta-GGA r²SCAN and the GGA PBEsol, each self-consistent. A binding energy is the total energy with one core electron taken from one atom, less the ground state's, with the atoms held. The valence electrons relax about the hole. The hole is spherical and has no spin, and the other core electrons are frozen, so there are no multiplets, spin–orbit splittings, satellites or widths. The structures were relaxed beforehand in our DFT code's HSE06. The runs have the one k-point (¼, ¼, ¼). The electron leaves the cell, and the hole's periodic images are removed by this study's own solution of Komsa and Pasquarello's model, with the layers' calculated optical permittivities. That leaves a lone hole at its nearest interface, with the thick layer on each side going on for ever, and with any layer of under 8.5 Å between them as it is. No layer has free carriers. The defect has the lowest form that a search found near its site, from starts that were built by rule or proposed by learned potentials. It's named as it was built, and its bonds show what it became. Only a few of the added and near atoms have a hole. Most near ones were picked for a bond to an added atom or for the largest change of their potential in our DFT code, so they aren't typical. Each charge has the spin that a search for lower electronic states found in our DFT code, and keeps it with the hole. Of the charges that stayed at the defect, those given are up to three that HSE06 has lowest as the Fermi level crosses the upper half of the gap of amorphous InGaZnO₄, with the one at its top, and the neutral one of a bare O vacancy. None under −4 was tried, and those over +4 only for some impurities and added protons. The defect's own images are removed by that model too, with static permittivities, and its cell is lined up with the clean stack at the far atoms. Each binding energy is calculated as a difference from the same line in a gas, and put on an absolute scale by the measured O 1s at 539.9 eV in H₂O (as given in Huang, J. Chem. Theory Comput., 20, 7990, 2024). A shift uses no measured value. The valence edge of amorphous InGaZnO₄ is its bulk's, at the layer's middle in the clean stack, in each functional's own bands, and a crystal's includes spin–orbit coupling. Its distance from this cell's last filled level is our DFT code's, with r²SCAN's for PBEsol. A measurement from the Fermi level is higher by that level's height over the edge. Against measurements, this study's HSE06 values (r²SCAN's at metals) were off on average by 0.32 eV (28.4%) in 55 shifts of atoms at interfaces or defects (with the right sign in 50 of the 51 of 0.3 eV or more), 0.33 eV (12.1%) in 16 shifts between layers (with the right sign in 16 of the 16 of 0.3 eV or more) and 0.42 eV (42% of a typical shift of 1 eV) in 38 lines counted from another element's or from a metal's Fermi level. Our marks are 25% with nine right signs in ten for each of the first two groups, and 0.5 eV for the third. By those, the first misses. Without GeO₂'s values, whose miss led us to change Ge's PAW file, the first group was 0.29 eV (26.6%) off, and the first misses. 49 more measured values have no calculated one. A measured peak's assignment to a bonding is itself often inferred, and some were measured on another shell, as Ga's and Ge's 3d. Of the shifts in the first two groups, O's 12 were 0.50 eV (32.1%) off. As a test of the frozen core, HSE06's shifts between gas molecules were set against all-electron ΔSCF in PySCF: O 1s was, on average over 15 shifts, 0.02 eV (1%) off. Each value is one atom's, in one small model, and atoms of one bonding differ by a few tenths of an eV in a glass. The core is frozen but for the hole."], "members": [{"member": "C in place of O, with H (built at O216), 2.8 Å into the amorphous InGaZnO₄ from interface 1: O224, 4.2 Å from the defect's centre, with bonds to one Ga, one In and one Zn", "note": "With the defect in charge +7, C271 lies 2.3 Å from the site of O216, on which it was put; 32 bonds beyond the defect's own atoms have formed or broken, so the changes include a rearrangement of the stack; the far atoms' levels scatter by up to 0.19 eV about the model of its charge (19% of a shift of 1 eV), so the correction and line-up that all its values share are less sure."}, {"member": "C in place of O, with H (built at O216), 2.8 Å into the amorphous InGaZnO₄ from interface 1: O78, bonded to the added H, with bonds to two In and one H", "note": "With the defect in charge +7, C271 lies 2.3 Å from the site of O216, on which it was put; 32 bonds beyond the defect's own atoms have formed or broken, so the changes include a rearrangement of the stack; the far atoms' levels scatter by up to 0.19 eV about the model of its charge (19% of a shift of 1 eV), so the correction and line-up that all its values share are less sure.", "HSE06": 3.22, "r²SCAN": 3.15, "PBEsol": 2.88}, {"member": "C in place of O, with H (built at O74), 4.6 Å into the amorphous InGaZnO₄ from interface 1: O132, bonded to the added H, with bonds to two In, one Ga and one H", "note": "With the defect in charge +7, Zn44 lies 2.1 Å from its own site in the clean stack; C271 lies 1.6 Å from the site of O74, on which it was put; 50 bonds beyond the defect's own atoms have formed or broken, so the changes include a rearrangement of the stack; the far atoms' levels scatter by up to 0.18 eV about the model of its charge (18% of a shift of 1 eV), so the correction and line-up that all its values share are less sure.", "HSE06": 3.31, "r²SCAN": 3.28, "PBEsol": 3.04}]}, {"quantity": "the change that the defect makes in an atom's Zn 2p binding energy, in eV, with the defect in charge +7", "methods_and_checks": ["XPS binding energies by ΔSCF in VASP 6.6.1, with plane waves to 420 eV and PAW potentials, in the screened hybrid HSE06, the meta-GGA r²SCAN and the GGA PBEsol, each self-consistent. A binding energy is the total energy with one core electron taken from one atom, less the ground state's, with the atoms held. The valence electrons relax about the hole. The hole is spherical and has no spin, and the other core electrons are frozen, so there are no multiplets, spin–orbit splittings, satellites or widths. The structures were relaxed beforehand in our DFT code's HSE06. The runs have the one k-point (¼, ¼, ¼). The electron leaves the cell, and the hole's periodic images are removed by this study's own solution of Komsa and Pasquarello's model, with the layers' calculated optical permittivities. That leaves a lone hole at its nearest interface, with the thick layer on each side going on for ever, and with any layer of under 8.5 Å between them as it is. No layer has free carriers. The defect has the lowest form that a search found near its site, from starts that were built by rule or proposed by learned potentials. It's named as it was built, and its bonds show what it became. Only a few of the added and near atoms have a hole. Most near ones were picked for a bond to an added atom or for the largest change of their potential in our DFT code, so they aren't typical. Each charge has the spin that a search for lower electronic states found in our DFT code, and keeps it with the hole. Of the charges that stayed at the defect, those given are up to three that HSE06 has lowest as the Fermi level crosses the upper half of the gap of amorphous InGaZnO₄, with the one at its top, and the neutral one of a bare O vacancy. None under −4 was tried, and those over +4 only for some impurities and added protons. The defect's own images are removed by that model too, with static permittivities, and its cell is lined up with the clean stack at the far atoms. Each binding energy is calculated as a difference from the same line in a gas, and put on an absolute scale by the measured Zn 2p₃/₂ at 1029.1 eV in Zn (as given in J. Chem. Phys., 68, 696, 1978). A shift uses no measured value. The valence edge of amorphous InGaZnO₄ is its bulk's, at the layer's middle in the clean stack, in each functional's own bands, and a crystal's includes spin–orbit coupling. Its distance from this cell's last filled level is our DFT code's, with r²SCAN's for PBEsol. A measurement from the Fermi level is higher by that level's height over the edge. Against measurements, this study's HSE06 values (r²SCAN's at metals) were off on average by 0.32 eV (28.4%) in 55 shifts of atoms at interfaces or defects (with the right sign in 50 of the 51 of 0.3 eV or more), 0.33 eV (12.1%) in 16 shifts between layers (with the right sign in 16 of the 16 of 0.3 eV or more) and 0.42 eV (42% of a typical shift of 1 eV) in 38 lines counted from another element's or from a metal's Fermi level. Our marks are 25% with nine right signs in ten for each of the first two groups, and 0.5 eV for the third. By those, the first misses. Without GeO₂'s values, whose miss led us to change Ge's PAW file, the first group was 0.29 eV (26.6%) off, and the first misses. 49 more measured values have no calculated one. A measured peak's assignment to a bonding is itself often inferred, and some were measured on another shell, as Ga's and Ge's 3d. As a test of the frozen core, HSE06's shifts between gas molecules were set against all-electron ΔSCF in PySCF: Zn 2p was, on average over 2 shifts, 0.07 eV (5%) too small. Each value is one atom's, in one small model, and atoms of one bonding differ by a few tenths of an eV in a glass. The core is frozen but for the hole."], "members": [{"member": "C in place of O, with H (built at O216), 2.8 Å into the amorphous InGaZnO₄ from interface 1: Zn47, 2.9 Å from the defect's centre, with bonds to four O", "note": "With the defect in charge +7, C271 lies 2.3 Å from the site of O216, on which it was put; 32 bonds beyond the defect's own atoms have formed or broken, so the changes include a rearrangement of the stack; the far atoms' levels scatter by up to 0.19 eV about the model of its charge (19% of a shift of 1 eV), so the correction and line-up that all its values share are less sure.", "HSE06": 2.91, "r²SCAN": 2.84, "PBEsol": 2.61}, {"member": "C in place of O, with H (built at O74), 4.6 Å into the amorphous InGaZnO₄ from interface 1: Zn44, 4.0 Å from the defect's centre, with bonds to four O", "note": "With the defect in charge +7, Zn44 lies 2.1 Å from its own site in the clean stack; C271 lies 1.6 Å from the site of O74, on which it was put; 50 bonds beyond the defect's own atoms have formed or broken, so the changes include a rearrangement of the stack; the far atoms' levels scatter by up to 0.18 eV about the model of its charge (18% of a shift of 1 eV), so the correction and line-up that all its values share are less sure."}]}]}